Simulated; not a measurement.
{"formula": "AgCrHfS4", "space_group": "Cm", "property": "magnetic ordering temperature, exchange couplings and magnons", "method": {"name": "r²SCAN fit to collinear orders' energies, with a classical Monte Carlo", "program": "The DFT code and UppASD 6.0.2", "known_error": "On insulators in our tests, it came within a quarter of the measured ordering temperature for 8 of 17, and was mostly too high."}, "notes": ["The couplings are from the energies of collinear orders, with the relaxed crystal held. 18 runs were made, in cells of up to 28 atoms. The k-meshes have 18 to 48 points.", "The Curie–Weiss temperature is much rougher than an ordering temperature, and can have the wrong sign where couplings compete.", "A coupling's neighbours are the number of such pairs that an atom of its first site has, on average.", "With the same couplings, quantum spins S would have mean-field and Curie–Weiss temperatures (S + 1)/S times as large as these classical ones.", "For Cr, Mn, Fe and Ni, r²SCAN's couplings are about 1.2 to 2.2 times too strong (judging by Alaei et al., arXiv:2504.15764). Classical spins order too low, which partly hides that in the temperature.", "The values leave out spin–orbit coupling.", "The remaining notes are on the crystal's structure and ground state.", "r²SCAN can choose the wrong magnetic order, or give one to a crystal that really has none."], "caution": "Some of these results are doubtful; see the notes after them.", "structure": {"cell": {"a": 14.418, "b": 3.602, "c": 6.129, "beta": 116.98}, "sites": [["Ag", "2a", 0, 0, 0], ["Cr", "2a", 0.2532, 0, 0.2894], ["Hf", "2a", 0.7467, 0, 0.767], ["S", "2a", 0.135, 0, 0.4822], ["S", "2a", 0.358, 0, 0.0694], ["S", "2a", 0.6464, 0, 0.0186], ["S", "2a", 0.8591, 0, 0.5501]], "relaxed_in": "r²SCAN", "starting_structure": "a calculated one from the Materials Project"}, "values": {"neel_temperature_K": 38, "mean_field_temperature_K": 101, "curie_weiss_temperature_K": 46, "model_keeps_the_order": true, "magnon_bandwidth_meV": 34, "fastest_magnon_speed_km_per_s": 4.4, "mean_spins_with_what_they_induce_μB": {"Cr": 3.0}, "chief_couplings": [{"pair": "Cr–Cr", "distance_Å": 3.6, "neighbours": 2, "spins": "parallel", "J_meV": 10.9}, {"pair": "Cr–Cr", "distance_Å": 6.13, "neighbours": 2, "spins": "opposed", "J_meV": 0.6}, {"pair": "Cr–Cr", "distance_Å": 7.11, "neighbours": 4, "spins": "opposed", "J_meV": -2.1}, {"pair": "Cr–Cr", "distance_Å": 7.2, "neighbours": 2, "spins": "parallel", "J_meV": -1.3}]}, "ground_state": {"method": "r²SCAN", "program": "dft", "energy_above_hull_meV_per_atom": 27, "magnetic_order": "antiferromagnetic"}, "notes_on_the_results": {"notes": ["They are fitted to E = −Σ J e·e over pairs of unit vectors, so a positive J favours parallel spins. There are 6 couplings, out to 7.4 Å, which take in those of longer bonds. Of the couplings, 2 are too small to tell from none, and taken as none. The fit misses the energies by 0.24 meV per spin, where those energies span 30 meV per spin.", "All of one atom's couplings add up to: Cr +26.2 meV. In such a sum each counts as positive where it favours this order. In the model, parallel spins lie 7.1 meV per spin above this order, with the structure held.", "In the model this order is stable against every small turn, so no spiral, canting or other order lies lower.", "In one direction its order has next to no stiffness, since its layers or chains are hardly coupled or since couplings cancel, and a lone layer or chain of such spins never quite orders. So the Monte Carlo's figure is only an estimate: the temperature at which the order spreads across the finite sample that was simulated, or across one of its layers. Whether and where the real crystal orders would depend on its anisotropy and on quantum fluctuations, which are left out.", "The magnons are from linear spin-wave theory without anisotropy. The long waves' speed in the slowest direction couldn't be settled.", "The remaining notes are on the crystal's structure and ground state.", "Another structure of this formula, one from the Materials Project in space group Imma, lies 23 meV per atom below the crystal.", "Without a U, the gap in r²SCAN of a compound with moments on an open d shell can be several times too narrow."]}, "run_times": {"this_property": ["r²SCAN single point, 8 runs (14 atoms, spin-polarised): from 16 s (40 k-points) to 27 s (36 k-points) on 4 vCPUs (AMD EPYC), summing to 3.1 min.", "r²SCAN single point, 10 runs (spin-polarised): from 13 s (14 atoms, 48 k-points) to 36 s (28 atoms, 18 k-points) on 16 vCPUs (AMD EPYC), summing to 3.8 min.", "UppASD, classical Heisenberg Monte Carlo temperature scan with the model's ground state and spin waves (2 spins and 10 couplings per cell, supercells of some thousands of spins): 23 s on 16 vCPUs (AMD EPYC).", "Together these used 79 vCPU-minutes."]}}